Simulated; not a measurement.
{"formula": "BaRhSbF", "space_group": "P4/nmm", "property": "relaxed structure and formation energy", "method": {"name": "r²SCAN", "program": "dft", "known_error": "On compounds other than oxides and halides in our tests, it missed measured formation enthalpies by 0.06 eV per atom and volumes by 1.6% on average. Its competing phases and elements may have used any of our builds. Put on one zero, their energies agreed within 0.13 meV per atom in nine of ten, but about one magnetic run in fifty ended in another state."}, "notes": ["A learned potential took the relaxation's first steps, and DFT finished it. No distortion of lower symmetry was looked for, except any that an order of spins or orbitals brings, so the crystal may be unstable against one.", "The values with spin–orbit coupling rest on a further run, with no atom moved and the spins started along c. All the others leave it out.", "The hull is built from a list of measured and predicted phases of these elements, in the same method. Most of those were relaxed by a learned potential and then loosely by DFT, which in a few left the potential's cell as it was.", "In our tests the cohesive energies of 22 transition metals missed by 0.4 eV per atom on average, and a compound carries its elements' errors in proportion.", "The states at the Fermi level are averaged over about 0.1 eV.", "The formation energy is relative to bcc Ba, fcc Rh, rhombohedral Sb and F₂ molecules."], "caution": "Some of these results are doubtful; see the notes after them.", "structure": {"origin_choice": 2, "cell": {"a": 4.431, "c": 9.348}, "sites": [["Ba", "2c", 0.25, 0.25, 0.3435], ["Rh", "2a", 0.75, 0.25, 0], ["Sb", "2c", 0.25, 0.25, 0.8543], ["F", "2b", 0.75, 0.25, 0.5]], "relaxed_in": "r²SCAN", "before_relaxation": {"source": "a calculated one from the Alexandria database", "space_group": "P4/nmm", "origin_choice": 2, "cell": {"a": 4.52, "c": 9.279}, "sites": [["Ba", "2c", 0.25, 0.25, 0.3414], ["Rh", "2a", 0.75, 0.25, 0], ["Sb", "2c", 0.25, 0.25, 0.8567], ["F", "2b", 0.75, 0.25, 0.5]]}}, "values": {"formation_energy_eV_per_atom": -2.08, "energy_above_hull_meV_per_atom": 1, "cohesive_energy_eV_per_atom": 4.81, "band_gap_eV": 0.0, "states_at_fermi_level_per_eV_per_atom": 0.34, "unenhanced_sommerfeld_coefficient_mJ_per_K2_per_mol_of_atoms": 0.81, "density_g_per_cm3": 6.89, "volume_Å3_per_atom": 22.94, "magnetic_order": "ferromagnetic", "kind_of_order_is_decided_in_this_method": false, "net_moment_μB_per_formula_unit": 0.32, "formation_energy_with_spin_orbit_eV_per_atom": -2.078, "band_gap_with_spin_orbit_eV": 0.0, "states_at_fermi_level_with_spin_orbit_per_eV_per_atom": 0.35, "dimensions_of_bonding": 3, "is_polar": false, "nearest_neighbours_Å": {"Rh–Sb": 2.6, "Ba–F": 2.65}, "neighbours": {"Ba": "4 F at 2.65 Å and 4 Sb at 3.64 Å", "Rh": "4 Sb at 2.60 Å and 4 Rh at 3.13 Å", "Sb": "4 Rh at 2.60 Å and 4 Ba at 3.64 Å", "F": "4 Ba at 2.65 Å [FBa₄ tetrahedron]"}, "shortest_distances_of_other_pairs_Å": {"Ba–Rh": 3.9}, "lowest_mixture_of_other_formulas": [{"formula": "BaRh2Sb2", "space_group": "C2/c", "share_of_atoms": 0.625, "formation_energy_eV_per_atom": -0.821, "structure_is_from": "our own calculations"}, {"formula": "BaF2", "space_group": "Fm-3m", "share_of_atoms": 0.375, "formation_energy_eV_per_atom": -4.183, "structure_is_from": "the Materials Project"}], "energy_above_that_mixture_meV_per_atom": 1}, "notes_on_the_results": {"notes": ["Through its 4 F, Ba shares edges with 4 Ba, and corners with 4 Ba (Ba–F–Ba 113°). That count leaves out Rh and Sb.", "Another structure of this formula, one from our own calculations in space group P2_1/c, lies 4 meV per atom below the crystal, which counts as a tie, and has nearly the same volume.", "The relaxed crystal is itself among the listed phases, one from Alexandria.", "The magnetic order is undecided, since the lowest states are too close to rank with confidence. DFT often gives a metal weak moments that the real one lacks, so this one's may not be real."]}, "run_times": {"relaxation_and_ground_state": ["The learned potential PET-MAD, first guess at the structure, which DFT may not use (8 atoms): 11 s on 4 vCPUs (AMD EPYC).", "r²SCAN single point, 13 runs: from 8 s (8 atoms, 192 k-points, light settings) to 36 s (8 atoms, 192 k-points, spin-polarised, light settings) on 4 vCPUs (AMD EPYC), summing to 4.3 min.", "r²SCAN single point, 6 runs (spin-polarised): from 11 s (16 atoms, 100 k-points, light settings) to 27 s (32 atoms, 49 k-points, light settings) on 16 vCPUs (AMD EPYC), summing to 99 s.", "r²SCAN relaxation, 3 runs (spin-polarised): from 15 s (8 atoms, 196 k-points, 6 steps) to 33 s (16 atoms, 256 k-points, 5 steps) on 16 vCPUs (AMD EPYC), summing to 70 s.", "r²SCAN single point with band energies (8 atoms, 512 k-points, bands at 126 k-points, spin-polarised): 21 s on 16 vCPUs (AMD EPYC).", "r²SCAN single point with density of states (8 atoms, 147 k-points, 1,176-point k-mesh for the density of states, spin-polarised): 12 s on 16 vCPUs (AMD EPYC).", "r²SCAN+SOC single point with density of states (8 atoms, 147 k-points, 1,176-point k-mesh for the density of states): 39 s on 16 vCPUs (AMD EPYC).", "Together these used 82 vCPU-minutes."]}}